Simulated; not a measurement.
{"formula": "LiPmSe2", "space_group": "R-3m", "property": "relaxed structure and formation energy", "method": {"name": "r²SCAN", "program": "our DFT code", "known_error": "On compounds of trivalent lanthanides with 4f in the core in our tests, it missed measured volumes by 1.5% and five formation enthalpies by 0.1 eV per atom on average. Its competing phases and elements may have used any of our builds. Put on one zero, their energies agreed within 0.13 meV per atom in nine of ten, but about one magnetic run in fifty ended in another state."}, "notes": ["A learned potential took the relaxation's first steps, and DFT finished it. No distortion of lower symmetry was looked for, except any that an order of spins or orbitals brings, so the crystal may be unstable against one.", "The hull is built from a list of measured and predicted phases of these elements, in the same method. Most of those were relaxed by a learned potential and then loosely by DFT, which in a few left the potential's cell as it was.", "The density takes Pm's mass number as 145.", "The formation energy is relative to bcc Li, double hcp Pm and trigonal Se.", "Pm is calculated as trivalent, with its 4f electrons held in the core, so their moment and levels are left out. Its PAW file is pslibrary's, regenerated with an added f projector that was set by agreement with VASP.", "Holding 4f in the core leaves false steps in formation energy from one lanthanide to the next. The energy above the hull mostly cancels these steps. A frozen 4f shell overstates the lanthanides' contraction. In our r²SCAN tests against measured cells, insulators' volumes were typically 2% too large with Pr or Nd and 1 to 2% too small with Dy to Tm, against 0.5% too large with Y, La or Lu.", "Promethium has no stable isotope, so this crystal is radioactive.", "The gap in r²SCAN is typically 20 to 30% too narrow, by our tests."], "values": {"formation_energy_eV_per_atom": -1.931, "energy_above_hull_meV_per_atom": 0, "band_gap_eV": 1.76, "gap_is_direct": false, "least_direct_gap_eV": 2.75, "density_g_per_cm3": 5.23, "volume_Å3_per_atom": 24.57, "magnetic_order_without_4f_moments": "none", "dimensions_of_bonding": 3, "is_polar": false, "nearest_neighbours_Å": {"Li–Se": 2.88, "Pm–Se": 2.93}, "neighbours": {"Li": "6 Se at 2.88 Å [LiSe₆ octahedron]", "Pm": "6 Se at 2.93 Å [PmSe₆ octahedron]", "Se": "3 Li at 2.88 Å and 3 Pm at 2.93 Å"}, "lowest_mixture_of_other_formulas": [{"formula": "Pm2Se3", "space_group": "Pnma", "share_of_atoms": 0.625, "formation_energy_eV_per_atom": -2.211, "structure_is_from": "the Materials Project"}, {"formula": "Li2Se", "space_group": "Fm-3m", "share_of_atoms": 0.375, "formation_energy_eV_per_atom": -1.429, "structure_is_from": "the Materials Project"}], "energy_above_that_mixture_meV_per_atom": -14}, "structure": {"cell": {"a": 4.17, "c": 19.581}, "sites": [["Li", "3a", 0, 0, 0], ["Pm", "3b", 0, 0, 0.5], ["Se", "6c", 0, 0, 0.2522]], "relaxed_in": "r²SCAN", "before_relaxation": {"source": "a calculated one from the Alexandria database", "space_group": "R-3m", "cell": {"a": 4.178, "c": 19.57}, "sites": [["Li", "3a", 0, 0, 0], ["Pm", "3b", 0, 0, 0.5], ["Se", "6c", 0, 0, 0.2528]]}}, "notes_on_the_results": {"notes": ["Through its 6 Se, Li shares edges with 6 Li and 6 Pm, and corners with 6 Pm. Through its 6 Se, Pm shares edges with 6 Li and 6 Pm, and corners with 6 Li.", "Learned potentials relaxed some other structures of this formula and put them higher, and DFT didn't calculate them, so one may still be lower. The nearest is in space group I4_1/amd, and is estimated to lie about 10 meV per atom higher.", "The relaxed crystal is itself among the listed phases, one built by analogy with a form of LiGdSe₂.", "No moments survive from a start with parallel spins.", "The band gap is indirect, from Γ to the zone-boundary point k = (0, 0.5, 1). The least direct gap lies at the zone-boundary point k = (0, 0.5, 1). Here k is in the reciprocal axes of the conventional cell."]}, "run_times": {"relaxation_and_ground_state": ["The learned potential PET-OMat, first guess at the structure, which DFT may not use (4 atoms): 9 s on 4 vCPUs (Intel Xeon).", "Our DFT code, r²SCAN single point, 2 runs (4 atoms): 9 s (108 k-points, spin-polarised) and 10 s (392 k-points) on 4 vCPUs (Intel Xeon).", "Our DFT code, r²SCAN relaxation (4 atoms, 108 k-points, 6 steps): 9 s on 4 vCPUs (Intel Xeon).", "Our DFT code, r²SCAN single point with band energies, 2 runs (4 atoms, 108 k-points): 7 s (bands at 8 k-points) and 11 s (bands at 68 k-points) on 4 vCPUs (Intel Xeon).", "Together these used 3.7 vCPU-minutes."]}}